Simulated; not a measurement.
{"formula": "MgP4", "space_group": "P2_1/c", "property": "Bader charges", "method": {"name": "r²SCAN, with Bader's analysis of the density", "program": "our DFT code", "known_error": "In our tests on over 100 crystals, our DFT code's and VASP's mean charges of an element differed by 0.01 e in the median, and by about 0.3 e at most, in perchlorates, where our DFT code's match a calculation with all the electrons."}, "notes": ["Sites are numbered by element in the order of the structure's list, and are given only where an element's atoms differ by 0.05 e or more.", "A Bader charge is not an oxidation state: in a salt it's usually smaller, and in an alloy it also counts how the atoms share the space.", "Our own script averages the atoms' charges, and gives any maximum of the density on a bond between two like atoms of a non-metal or metalloid to those atoms."], "structure": {"cell": {"a": 5.175, "b": 5.104, "c": 7.56, "beta": 98.77}, "sites": [["Mg", "2a", 0, 0, 0], ["P", "4e", 0.2535, 0.2061, 0.7536], ["P", "4e", 0.3975, 0.6086, 0.0994]], "relaxed_in": "r²SCAN", "starting_structure": "a measured one from the Crystallography Open Database"}, "values": {"mean_charges_e": {"Mg": 1.65, "P": -0.41}, "charges_of_unlike_sites_e": {"P1": -0.62, "P2": -0.2}, "mean_basin_volumes_Å3": {"Mg": 6.2, "P": 23.1}}, "ground_state": {"method": "r²SCAN", "program": "our DFT code", "energy_above_hull_meV_per_atom": 0, "magnetic_order": "none"}, "notes_on_the_results": {"notes": ["The remaining notes are on the crystal's structure and ground state.", "At its size, the gap in r²SCAN is typically 20 to 40% too narrow, by our tests, and can be under half the real one."]}, "run_times": {"this_property": ["Our DFT code, r²SCAN single point with Bader charges (10 atoms, 200 k-points): 9 s on 4 vCPUs (AMD EPYC)."]}}